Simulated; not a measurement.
{"formula": "YCu2ScTe4", "space_group": "P2/m", "property": "lattice thermal conductivity", "of": {"temperature_K": 600}, "method": {"name": "the phonons' Boltzmann equation with three-phonon, four-phonon and isotope scattering, and wave-like tunnelling between branches, on forces from r²SCAN+rVV10", "program": "The DFT code, phono3py 4.13 and FourPhonon 1.3, with our own scripts for the force constants", "known_error": "In our tests near 300 K, some in PBEsol, crystals that were too anharmonic for this method or had imaginary modes came out at 0.3 to 4 times the measured value."}, "notes": ["The crystal is taken as perfectly ordered, and any mixing of its elements on one kind of site, as in a solid solution, would usually lower the conductivity, and greatly if their masses differ widely.", "An element's sites are numbered in the order in which the structure lists them.", "Wavevectors q are in the reciprocal axes of the conventional cell.", "The values leave out spin–orbit coupling.", "The remaining notes are on the crystal's structure and ground state.", "r²SCAN+rVV10 puts Cu's and Ag's filled d levels too high, so such a compound's gap is typically 0.6 to 1.1 eV too narrow, and can close.", "With spin–orbit coupling a gap in r²SCAN+rVV10 is usually too narrow, so it needn't be nearer the real one than the gap without."], "caution": "Some of these results are doubtful; see the notes after them.", "structure": {"cell": {"a": 6.823, "b": 4.247, "c": 7.403, "beta": 92.5}, "sites": [["Y", "1a", 0, 0, 0], ["Cu", "2m", 0.3754, 0, 0.3522], ["Sc", "1f", 0, 0.5, 0.5], ["Te", "2m", 0.245, 0, 0.6725], ["Te", "2n", 0.2621, 0.5, 0.1811]], "relaxed_in": "r²SCAN+rVV10", "starting_structure": "a calculated one, made by putting other elements into a structure from the Materials Project or the Crystallography Open Database and relaxing it with the learned potential PET-OMat"}, "values": {"conductivity_W_per_m_K": null}, "ground_state": {"method": "r²SCAN+rVV10", "program": "dft", "energy_above_hull_meV_per_atom": 29, "magnetic_order": "none"}, "notes_on_the_results": {"notes": ["The conductivity isn't settled, since in displacements as large as thermal motion's at 600 K the cubic forces are 31.3% of the harmonic ones, and we trust force constants of the lattice at rest only up to 30%. The fitted force constants give no imaginary phonon.", "Its phonons' widths are on average 9.5% of their frequencies, where we trust this perturbation theory only up to 8%. The solution itself came to 0.90 W/(m K), as a mean over directions. That and the figures below may be far off, and count as no values. In our tests, crystals that were too anharmonic mostly came out at 0.4 to 0.9 times their measured conductivities, but CuI at 4 times. The force constants were fitted to the forces in 178 randomly displaced supercells, with Born charges found by perturbation theory with r²SCAN.", "By direction, the solution came to 0.68 W/(m K) along a, 1.21 along b and 0.82 along c, and its principal values are 0.67, 0.84 and 1.21. The lowest lies 17° from a.", "The heat capacity is 1.53 MJ/(m³ K). In displacements as large as classical thermal motion's, the cubic forces are 31% of the harmonic ones. The strongest bonds set that figure, which says little of a loosely held atom. Over all the modes, most of which carry little heat, the phonons' widths are on average 9.5% of their frequencies. Four-phonon collisions make 30% of the scattering of those that carry the heat.", "Half of the heat is carried by phonons below 32 cm⁻¹, and nine tenths below 100, in a spectrum that reaches 237. Half is carried by free paths of over 12 nm, in modes that hold 0.69% of the heat capacity. Half is carried by phonons that are faster than 1.8 km/s, and half by those that live longer than 5.7 ps. These medians follow whichever modes still carry the heat, so more scattering can raise them.", "By frequency, in steps of 20 cm⁻¹ from zero, the shares of the heat are 27, 35, 18, 7, 3, 3, 2 and 1%, with 4% above 160. By branch, counted from the lowest at each wavevector, the first 6 carry 22, 29, 23, 4, 3 and 2%, and the other 18 together 16%.", "These are the 8 modes with the largest shares of the heat on this mesh of 1,377 wavevectors, each with its number of equivalent wavevectors, its frequency, speed and lifetime, and their joint share: branch 1 at q = (0, 1/17, 0), ×2, 8 cm⁻¹, 1.7 km/s, 250 ps, 4.6%; branch 3 at q = (0, 0, 1/9), ×2, 19 cm⁻¹, 3.6 km/s, 32 ps, 3.3%; branch 2 at q = (0, 0, 1/9), ×2, 11 cm⁻¹, 2.2 km/s, 74 ps, 2.8%; branch 3 at q = (0, 1/17, 1/9), ×4, 26 cm⁻¹, 3.7 km/s, 13 ps, 2.3%; branch 2 at q = (1/9, 0, 0), ×2, 11 cm⁻¹, 2.1 km/s, 55 ps, 2.2%; branch 3 at q = (1/9, 1/17, 0), ×4, 27 cm⁻¹, 3.6 km/s, 12 ps, 2.1%; branch 3 at q = (1/9, 0, 0), ×2, 20 cm⁻¹, 3.6 km/s, 18 ps, 2.0%; branch 2 at q = (0, 1/17, 0), ×2, 11 cm⁻¹, 2.5 km/s, 45 ps, 1.9%. The modes nearest Γ also stand for the longer waves that the mesh misses, so their shares, and those of the lowest frequencies, depend on the mesh. The four-phonon rates are sampled at random, so the lifetime and share of a mode that is scattered mostly that way can be far off.", "It would be 38% higher without four-phonon scattering, the same with one isotope of each element, and the same by relaxation times, which treat every collision as resisting the flow. Tunnelling between modes gives 26% of it, or 0.24 W/(m K), which is left out of the shares of the heat above. Our own correction for the longest sound waves, which phono3py's mesh samples poorly, gives 9% of the conductivity. In grains of 100 nm, whose walls scatter every phonon, it is 0.76 W/(m K), or 84% as much. That includes 0.24 W/(m K) of tunnelling, which was calculated again with the walls' scattering added to the modes' widths. Of the heat in those grains, tunnelling aside, half is carried below 39 cm⁻¹ and nine tenths below 113, and the lowest three branches carry 68%. With tunnelling, the conductivity within such a grain is 0.57 W/(m K) along a, 1.01 along b and 0.68 along c. Tunnelling isn't calculated again for the mean values without four-phonon scattering and with one isotope of each element, but is held at 0.24 W/(m K).", "By the fitted force constants, the lowest optical mode at Γ is 46 cm⁻¹, moving the atoms mostly along b, with 67% of its kinetic energy on Te (53% on Te1 and 14% on Te2) and 18% on Cu; and the lowest mode of the waves that double the cell, at q = (1/2, 0, 0), is 29 cm⁻¹, moving the atoms mostly along c, with 70% of its kinetic energy on Te (48% on Te2 and 21% on Te1), 12% on Cu and 10% on Y. Under 40 cm⁻¹ the fit can be off by tens of cm⁻¹, and can hide a weak instability. A mode can be low because its atoms are heavy, so these shares needn't show which atom is held most loosely.", "At 600 K its phonons are strongly damped. Heat then also shifts their frequencies, which is left out, and can change the value by a third or more.", "A separate calculation of its harmonic spectrum, by frozen waves, found no imaginary mode at its own wavevectors."]}, "run_times": {"this_property": ["Drawing of randomly displaced supercells: 1 s on 4 vCPUs (Intel Xeon).", "r²SCAN+rVV10 single point, 115 runs: from 30 s (32 atoms, 18 k-points) to 8.3 min (40 atoms, 3×3×3 k-mesh) on 4 vCPUs, summing to 3.5 h.", "r²SCAN+rVV10 single point, 50 runs: from 12 s (24 atoms, 36 k-points) to 2.4 min (40 atoms, 32 k-points) on 16 vCPUs, summing to 27 min.", "r²SCAN+rVV10 single point, 17 runs: from 3 s (32 atoms, 24 k-points) to 4 s (40 atoms, 3×3×3 k-mesh) on one H100 GPU, summing to 60 s.", "r²SCAN DFPT permittivity and Born charges with their ground state (8 atoms, 180 k-points, 324-point k-mesh for the density and further k-points of its own for the field's response): 4.0 min on 4 vCPUs (Intel Xeon 6975P-C).", "phono3py and FourPhonon, phonon Boltzmann transport with three-phonon scattering and randomly sampled four-phonon processes, after a fit of force constants to given forces (8 atoms, 1,377 three-phonon q-points): 6.9 min on 16 vCPUs (AMD EPYC).", "Together these used 23 vCPU-hours and 60 s of an H100."]}}